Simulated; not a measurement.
{"formula": "CsEuBr3", "space_group": "Pnma", "property": "lattice thermal conductivity", "of": {"temperature_K": 600}, "method": {"name": "the phonons' Boltzmann equation with three-phonon, four-phonon and isotope scattering but none by spins, and wave-like tunnelling between branches, on forces from r²SCAN+rVV10", "program": "The DFT code, phono3py 4.13 and FourPhonon 1.3, with our own scripts for the force constants", "known_error": "In our tests near 300 K, some in PBEsol, crystals that were too anharmonic for this method or had imaginary modes came out at 0.3 to 4 times the measured value."}, "notes": ["The forces are those of the ferromagnetic state that was calculated, at 0 K. Heat that the spins carry is left out, and so is their scattering of phonons. That scattering would lower the lattice's part, above all where the spins are disordered. In our test at 300 K, MnF₂, MnO and MnTe, and NiO and Fe₂O₃ with a U, came out at 0.7 to 1.4 times their measured conductivities, but Cr₂O₃ at 3.4 times.", "An element's sites are numbered in the order in which the structure lists them.", "Wavevectors q are in the reciprocal axes of the conventional cell.", "The remaining notes are on the crystal's structure and ground state.", "r²SCAN can make the volume of a compound of divalent Eu 5% too small.", "r²SCAN puts europium's filled 4f states too high, so the real gap may be much wider than r²SCAN's.", "r²SCAN+rVV10 can choose the wrong magnetic order, or give one to a crystal that really has none."], "caution": "Some of these results are doubtful; see the notes after them.", "structure": {"cell": {"a": 8.345, "b": 11.693, "c": 8.01}, "sites": [["Cs", "4c", 0.0612, 0.25, 0.4818], ["Eu", "4a", 0, 0, 0], ["Br", "4c", 0.4924, 0.25, 0.5681], ["Br", "8d", 0.1998, 0.5352, 0.6959]], "relaxed_in": "r²SCAN+rVV10", "starting_structure": "a measured one from the Crystallography Open Database"}, "values": {"conductivity_W_per_m_K": null}, "ground_state": {"method": "r²SCAN+rVV10", "program": "dft", "energy_above_hull_meV_per_atom": 19, "magnetic_order": "ferromagnetic", "kind_of_order_is_decided_in_this_method": false}, "notes_on_the_results": {"notes": ["The conductivity isn't settled, since in displacements as large as thermal motion's at 600 K the cubic forces are 41.7% of the harmonic ones, and we trust force constants of the lattice at rest only up to 30%. The fitted force constants give no imaginary phonon.", "Its phonons' widths are on average 41.3% of their frequencies, counting none as over 100%, where we trust this perturbation theory only up to 8%. Without four-phonon scattering, whose calculated rates are unsure once they are so high, the mean width would be 18.4%. The solution itself came to 0.23 W/(m K), as a mean over directions. That and the figures below may be far off, and count as no values. In our tests, crystals that were too anharmonic mostly came out at 0.4 to 0.9 times their measured conductivities, but CuI at 4 times. The force constants were fitted to the forces in 70 randomly displaced supercells, with Born charges found by perturbation theory with PBEsol+U, on the crystal as relaxed in that, with a U of 8.8 eV on Eu.", "By direction, the solution came to 0.24 W/(m K) along a, 0.23 along b and 0.22 along c.", "The heat capacity is 1.06 MJ/(m³ K). In displacements as large as classical thermal motion's, the cubic forces are 42% of the harmonic ones. The strongest bonds set that figure, which says little of a loosely held atom. Over all the modes, most of which carry little heat, the phonons' widths are on average 41.3% of their frequencies, and would be 18.4% without four-phonon scattering. Four-phonon collisions make 34% of the scattering of those that carry the heat.", "Half of the heat is carried by phonons below 87 cm⁻¹, and nine tenths below 109, in a spectrum that reaches 175 and whose widest gap runs from 116 to 134. Half is carried by free paths of over 0.60 nm, in modes that hold 4.7% of the heat capacity. Half is carried by phonons that are faster than 1.4 km/s, and half by those that live longer than 0.33 ps. These medians follow whichever modes still carry the heat, so more scattering can raise them.", "By frequency, in steps of 20 cm⁻¹ from zero, the shares of the heat are 23, 8, 10, 6, 25, 20, 1 and 4%, with 3% above 160. By branch, counted from the lowest at each wavevector, the first 6 carry 9, 9, 7, 1, 1 and 1%, and the other 54 together 72%.", "These are the 8 modes with the largest shares of the heat on this mesh of 315 wavevectors, each with its number of equivalent wavevectors, its frequency, speed and lifetime, and their joint share: branch 1 at q = (1/7, 0, 0), ×2, 8 cm⁻¹, 1.3 km/s, 10 ps, 1.6%; branch 2 at q = (0, 1/5, 0), ×2, 8 cm⁻¹, 1.3 km/s, 10 ps, 1.6%; branch 1 at q = (1/7, 1/5, 1/9), ×8, 10 cm⁻¹, 1.3 km/s, 3.4 ps, 1.5%; branch 3 at q = (1/7, 1/5, 0), ×4, 21 cm⁻¹, 2.3 km/s, 1.8 ps, 1.5%; branch 2 at q = (0, 1/5, 1/9), ×4, 11 cm⁻¹, 1.4 km/s, 4.2 ps, 1.2%; branch 1 at q = (1/7, 0, 1/9), ×4, 7 cm⁻¹, 1.2 km/s, 5.0 ps, 1.1%; branch 3 at q = (1/7, 0, 0), ×2, 14 cm⁻¹, 2.3 km/s, 2.1 ps, 1.1%; branch 3 at q = (0, 0, 1/9), ×2, 10 cm⁻¹, 1.9 km/s, 4.0 ps, 1.0%. The modes nearest Γ also stand for the longer waves that the mesh misses, so their shares, and those of the lowest frequencies, depend on the mesh. The four-phonon rates are sampled at random, so the lifetime and share of a mode that is scattered mostly that way can be far off.", "It would be 20% higher without four-phonon scattering, the same with one isotope of each element, and the same by relaxation times, which treat every collision as resisting the flow. Tunnelling between modes gives 69% of it, or 0.16 W/(m K), which is left out of the shares of the heat above. Our own correction for the longest sound waves, which phono3py's mesh samples poorly, gives 2% of the conductivity. In grains of 100 nm, whose walls scatter every phonon, it is 0.23 W/(m K), or 100% as much. That includes 0.16 W/(m K) of tunnelling, which was calculated again with the walls' scattering added to the modes' widths. Of the heat in those grains, tunnelling aside, half is carried below 88 cm⁻¹ and nine tenths below 109, and the lowest three branches carry 24%. With tunnelling, the conductivity within such a grain is 0.24 W/(m K) along a, 0.23 along b and 0.22 along c. Tunnelling isn't calculated again for the mean values without four-phonon scattering and with one isotope of each element, but is held at 0.16 W/(m K).", "By the fitted force constants, the lowest optical mode at Γ is 26 cm⁻¹, with 49% of its kinetic energy on Br (47% on Br2), 35% on Eu and 16% on Cs; and the lowest mode of the waves that double the cell, at q = (0, 1/2, 1/2), is 11 cm⁻¹, with 56% of its kinetic energy on Br (36% on Br1 and 19% on Br2) and 37% on Cs. Under 40 cm⁻¹ the fit can be off by tens of cm⁻¹, and can hide a weak instability. A mode can be low because its atoms are heavy, so these shares needn't show which atom is held most loosely.", "At 600 K its phonons are strongly damped. Heat then also shifts their frequencies, which is left out, and can change the value by a third or more.", "A separate calculation of its harmonic spectrum, by frozen waves, found no imaginary mode at its own wavevectors.", "The remaining notes are on the crystal's structure and ground state.", "The magnetic order is undecided, since the lowest states are too close to rank with confidence.", "The gap depends on the order: in r²SCAN+rVV10 and on the same k-points, another state, with opposed spins and no net moment, has a gap that is 0.08 eV wider."]}, "run_times": {"this_property": ["Drawing of randomly displaced supercells: 1 s on 4 vCPUs (AMD EPYC).", "r²SCAN+rVV10 single point, 74 runs (spin-polarised): from 30 s (80 atoms, 2 k-points) to 3.2 min (100 atoms, 2×2×2 k-mesh) on 16 vCPUs (AMD EPYC), summing to 79 min.", "PBEsol+U single point (20 atoms, 18 k-points, spin-polarised): 28 s on 4 vCPUs (AMD EPYC).", "PBEsol+U relaxation, 2 runs (20 atoms, spin-polarised): 23 s (72 k-points, 2 steps) and 30 s (18 k-points, 6 steps) on 16 vCPUs (AMD EPYC).", "PBEsol+U single point with band energies, 2 runs (20 atoms, 72 k-points, spin-polarised): 22 s (bands at 4 k-points) and 46 s (bands at 48 k-points) on 16 vCPUs (AMD EPYC).", "PBEsol+U DFPT permittivity and Born charges with their ground state (20 atoms, 18 k-points, further k-points of its own for the field's response, spin-polarised): 82 s on 16 vCPUs (AMD EPYC).", "phono3py and FourPhonon, phonon Boltzmann transport with three-phonon scattering and randomly sampled four-phonon processes, after a fit of force constants to given forces (20 atoms, 315 three-phonon q-points): 4.4 min on 16 vCPUs (AMD EPYC).", "Together these used 23 vCPU-hours."]}}